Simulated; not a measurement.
{"formula": "LaCeH4", "space_group": "P4/mmm", "property": "Bader charges", "method": {"name": "r²SCAN, with Bader's analysis of the density", "program": "our DFT code", "known_error": "In our tests on over 100 crystals, our DFT code's and VASP's mean charges of an element differed by 0.01 e in the median, and by about 0.3 e at most, in perchlorates, where our DFT code's match a calculation with all the electrons."}, "notes": ["A Bader charge is not an oxidation state: in a salt it's usually smaller, and in an alloy it also counts how the atoms share the space.", "Our own script averages the atoms' charges, and gives any maximum of the density on a bond between two like atoms of a non-metal or metalloid to those atoms.", "Electrons between the atoms, as in an electride, count as an atom's unless the density has a maximum there.", "The remaining notes are on the crystal's structure and ground state.", "r²SCAN leaves the 4f electron of trivalent Ce at the Fermi level, which can make an insulator a metal. A partly filled 4f shell has several states in r²SCAN, and a calculation can end in one that is up to 0.1 eV per atom above the lowest.", "r²SCAN can give a metal moments that are too large, or that the real one lacks, and can choose the wrong order."], "caution": "The crystal's structure or ground state is in some doubt; see the notes after the results.", "structure": {"cell": {"a": 3.971, "c": 5.586}, "sites": [["La", "1a", 0, 0, 0], ["Ce", "1d", 0.5, 0.5, 0.5], ["H", "4i", 0, 0.5, 0.2565]], "relaxed_in": "r²SCAN", "starting_structure": "a calculated one from the Open Quantum Materials Database"}, "values": {"mean_charges_e": {"La": 1.57, "Ce": 1.56, "H": -0.78}, "mean_basin_volumes_Å3": {"La": 24.1, "Ce": 23.3, "H": 10.2}}, "ground_state": {"method": "r²SCAN", "program": "our DFT code", "energy_above_hull_meV_per_atom": 0, "magnetic_order": "antiferromagnetic"}, "notes_on_the_results": {"notes": ["The remaining notes are on the crystal's structure and ground state.", "In its magnetic order, a distortion strains the crystal by up to 0.2%, which is averaged out in the structure that is given."]}, "run_times": {"this_property": ["Our DFT code, r²SCAN single point with Bader charges (12 atoms, 490 k-points, spin-polarised): 39 s on 16 vCPUs (Intel Xeon)."]}}